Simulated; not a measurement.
{"material": "P6₄22 TaSi₂(0001) on P6₃/mmc Cd(0001)", "family": "joints between two conductors", "design": {"substrate": "Cd", "film": "TaSi2", "fit": 1}, "method": "One abrupt interface between two stoichiometric slabs in vacuum, at 0 K, with the film strained to the substrate. Indices are on the axes of each space group's standard setting. Each crystal was relaxed beforehand in r²SCAN+rVV10 in VASP. The learned potential PET-MAD ranked its faces and endings, and with D3 chose the arrangement, and but for magnetic metals and some other magnets set the film's thinning and inner displacements and each slab's far face, which DFT holds as they are. r²SCAN+rVV10 in our DFT code (PAW, 480 eV, dipole correction) relaxed up to 6 Å on each side of the interface, and the same atoms of each slab alone, for up to three pairs of endings. The values are those of the pair with the highest work of separation less the cost of its two cuts, which is the potential's less what the bare slabs gain in DFT.", "check_against_measurements": {"summary": "The works were compared with published values for 30 pairs. The 6 pairs of solid elements, whose values rest on estimated surface energies, were 0.27 J/m² off (root mean square), but the 24 of a metal on a carbide, nitride or boride, mostly measured as liquid drops and then raised by 28% (the median by which the solid metals' calculated surface energies exceed their liquids' measured surface tensions), were 1.3 J/m² too high on average, and their differences hardly beat predicting none (1.15 against 1.26 J/m²). The work functions of 41 faces, nearly all of elements, were 0.31 eV off, and 0.11 eV too low on average. Works between other compounds, and the distance, are unchecked. About a fifth of the library was added after this comparison: most of its magnets, ordered alloys and semimetals, every crystal of over 24 atoms, and those with Pr, Nd or a noble gas.", "properties": {"work of separation": {"bar": "missed, with an error in a change of 1.18 J/m², against a bar of 0.45 and 1.44 for predicting no change", "least_change_taken_as_resolved": "1.45 J/m²"}, "contact potential": {"bar": "missed, with an error in a change of 0.41 eV, against a bar of 0.30 and 0.82 for predicting no change", "least_change_taken_as_resolved": "0.45 eV"}}}, "warnings": ["Nothing tests how far the two crystals would react in time, or whether this interface could be grown. Other faces, endings or oxygen contents can give very different values."], "substrate": {"formula": "Cd", "space_group": "P6_3/mmc", "lattice_lengths_A": [2.981, 2.981, 5.549], "face": "(0001)", "cells_in_the_ending": 1, "outer_planes_before_relaxing": "Cd, Cd at 2.8 Å", "bare_work_function_eV": 3.81}, "film": {"formula": "TaSi2", "space_group": "P6_422", "lattice_lengths_A": [4.767, 4.767, 6.553], "face": "(0001)", "cells_in_the_ending": 1, "outer_planes_before_relaxing": "TaSi₂, TaSi₂ at 2.2 Å", "on_the_relaxed_bare_face": "each element's outermost atom lies at a depth of 0.0 Å for Si and 0.3 Å for Ta", "note": "The lattice lengths are the unstrained crystal's, and the bare levels the strained film's.", "bare_work_function_eV": 4.22}, "fit": "3 cells of TaSi₂(0001) on 7 of Cd(0001), with [01-10] along [5-4-10], in 53.9 Å² and 89 atoms; the film is strained by −4.5% and −4.5% in the plane and +2.1% along its normal", "values": {"work_of_separation_J_per_m2": 1.45, "shortest_distance_across_A": 2.77, "contact_potential_eV": 0.42}, "standard_errors": {}, "definitions": {"work_of_separation_J_per_m2": "The energy to part the interface into two relaxed slabs, with the film still strained.", "shortest_distance_across_A": "The shortest distance between an atom of the substrate and one of the film.", "contact_potential_eV": "The film's work function less the substrate's, on the bare faces that join."}, "search": ["the learned potential PET-MAD, with D3's dispersion, relaxed 32 placings, and has a work of separation of 1.98 J/m² for this one", "Cd ends, before relaxing and in one cell of its face, in Cd, Cd at 2.8 Å", "TaSi₂ ends, before relaxing and in one cell of its face, in TaSi₂, TaSi₂ at 2.2 Å", "TaSi₂ is chiral, and the search may have laid it in either hand"], "other_endings": [], "bonding": "shortest distance across 2.77 Å (Si–Cd, the film's atom first); contacts within 1.17 times their covalent radii and 0.7 Å of both atoms' shortest: Si–Cd 11.1 per nm² at 2.77–2.86 Å, Ta–Cd 13.0 per nm² at 2.98–3.17 Å", "structure": {"cell_A": [[-1.49, 7.745, 0.0], [-5.962, -5.163, 0.0], [0.0, 0.0, 38.4]], "symbols": "Cd Cd Cd Cd Cd Cd Cd Cd Cd Cd Cd Cd Cd Cd Cd Cd Cd Cd Cd Cd Cd Cd Cd Cd Cd Cd Cd Cd Cd Cd Cd Cd Cd Cd Cd Ta Si Si Ta Si Si Ta Si Si Ta Si Si Ta Si Si Ta Si Si Ta Si Si Ta Si Si Ta Si Si Ta Si Si Ta Si Si Ta Si Si Ta Si Si Ta Si Si Ta Si Si Ta Si Si Ta Si Si Ta Si Si", "substrate_atoms": 35, "positions_from_the_learned_potential_A": [[-2.99, -1.72, 6.87], [-4.47, -0.86, 9.68], [-2.98, -1.72, 12.41], [-4.45, -0.83, 15.04], [-2.99, -1.64, 17.76], [-4.48, 0.86, 6.87], [-5.96, 1.72, 9.68], [-4.47, 0.86, 12.41], [-5.96, 1.73, 15.24], [-4.53, 0.88, 17.85], [-1.5, 0.86, 6.87], [-2.98, 1.72, 9.68], [-1.49, 0.86, 12.41], [-2.98, 1.72, 15.2], [-1.41, 0.83, 17.8], [-2.99, 3.44, 6.87], [-4.47, 4.3, 9.68], [-2.98, 3.44, 12.41], [-4.47, 4.3, 15.2], [-2.94, 3.37, 17.84], [-5.97, 3.44, 6.87], [-5.96, -3.44, 9.68], [-5.96, 3.44, 12.41], [-5.95, -3.48, 15.05], [-5.9, 3.53, 17.89], [-5.97, -1.72, 6.87], [-1.49, 4.3, 9.68], [-5.96, -1.72, 12.41], [-1.53, 4.32, 15.06], [-5.95, -1.72, 17.45], [-1.5, 6.02, 6.87], [-1.49, -0.86, 9.68], [-1.49, 6.02, 12.41], [-1.48, -0.85, 15.02], [-1.54, 5.97, 17.82], [-0.76, 1.25, 31.43], [-4.74, -2.17, 31.53], [-2.74, -0.5, 31.52], [-2.99, 0.82, 29.27], [-0.46, -0.06, 29.27], [-1.06, 2.56, 29.27], [-1.51, -0.9, 27.06], [-5.48, -4.4, 27.06], [-2.0, 1.73, 27.06], [-0.76, 1.25, 24.84], [-4.7, -2.15, 24.86], [-2.79, -0.51, 24.85], [-3.0, 0.82, 22.65], [-0.48, -0.08, 22.62], [-1.05, 2.57, 22.62], [-1.51, -0.9, 20.38], [-5.49, -4.38, 20.44], [-1.98, 1.69, 20.42], [-3.74, 4.69, 31.43], [-1.76, 6.44, 31.53], [-5.72, 2.95, 31.52], [-4.48, -3.48, 29.27], [-3.44, 3.38, 29.27], [-2.55, -1.75, 29.27], [-4.49, 2.54, 27.06], [-2.49, 4.21, 27.06], [-3.5, -2.57, 27.06], [-3.74, 4.69, 24.84], [-1.72, 6.45, 24.85], [-5.77, 2.93, 24.85], [-4.49, -3.48, 22.66], [-3.45, 3.37, 22.63], [-2.54, -1.73, 22.61], [-4.49, 2.54, 20.42], [-2.54, 4.26, 20.44], [-3.47, -2.61, 20.42], [-5.23, 0.39, 31.43], [-3.25, 2.13, 31.53], [-1.25, 3.81, 31.52], [-1.5, 5.12, 29.27], [-4.93, -0.92, 29.27], [-5.53, 1.7, 29.27], [-5.98, -1.76, 27.06], [-3.99, -0.09, 27.06], [-6.48, 0.87, 27.06], [-5.23, 0.39, 24.84], [-3.21, 2.15, 24.85], [-1.3, 3.79, 24.85], [-1.51, 5.12, 22.66], [-4.95, -0.94, 22.62], [-5.53, 1.71, 22.63], [-5.98, -1.77, 20.4], [-4.02, -0.05, 20.42], [-6.47, 0.85, 20.43]], "relaxed_positions_A": [[-2.99, -1.72, 6.87], [-4.47, -0.86, 9.68], [-2.98, -1.72, 12.41], [-4.42, -0.83, 15.11], [-2.99, -1.63, 17.85], [-4.48, 0.86, 6.87], [-5.96, 1.72, 9.68], [-4.47, 0.86, 12.41], [-5.95, 1.75, 15.23], [-4.49, 0.87, 17.89], [-1.5, 0.86, 6.87], [-2.98, 1.72, 9.68], [-1.49, 0.86, 12.41], [-2.95, 1.73, 15.2], [-1.38, 0.85, 17.91], [-2.99, 3.44, 6.87], [-4.47, 4.3, 9.68], [-2.98, 3.44, 12.41], [-4.44, 4.32, 15.26], [-2.91, 3.35, 17.89], [-5.97, 3.44, 6.87], [-5.96, -3.44, 9.68], [-5.96, 3.44, 12.41], [-5.92, -3.45, 15.11], [-5.87, 3.53, 17.97], [-5.97, -1.72, 6.87], [-1.49, 4.3, 9.68], [-5.96, -1.72, 12.41], [-1.5, 4.34, 15.16], [-5.93, -1.71, 17.61], [-1.5, 6.02, 6.87], [-1.49, -0.86, 9.68], [-1.49, 6.02, 12.41], [-1.46, -0.85, 14.98], [-1.53, 5.96, 17.91], [-0.77, 1.21, 31.59], [-4.75, -2.2, 31.69], [-2.75, -0.53, 31.69], [-3.0, 0.78, 29.43], [-0.47, -0.09, 29.43], [-1.07, 2.52, 29.43], [-1.51, -0.94, 27.22], [-5.48, -4.43, 27.22], [-2.01, 1.69, 27.23], [-0.77, 1.21, 25.0], [-4.71, -2.19, 24.98], [-2.79, -0.55, 24.98], [-3.01, 0.78, 22.8], [-0.48, -0.1, 22.73], [-1.07, 2.51, 22.75], [-1.52, -0.94, 20.49], [-5.49, -4.39, 20.5], [-1.96, 1.63, 20.53], [-3.75, 4.66, 31.59], [-1.77, 6.4, 31.69], [-5.73, 2.91, 31.69], [-4.49, -3.52, 29.43], [-3.45, 3.35, 29.43], [-2.56, -1.78, 29.43], [-4.5, 2.5, 27.22], [-2.5, 4.17, 27.22], [-3.5, -2.61, 27.23], [-3.75, 4.66, 25.0], [-1.73, 6.41, 24.98], [-5.77, 2.9, 24.98], [-4.5, -3.52, 22.79], [-3.45, 3.35, 22.73], [-2.55, -1.78, 22.71], [-4.48, 2.51, 20.51], [-2.57, 4.24, 20.49], [-3.46, -2.66, 20.47], [-5.24, 0.35, 31.59], [-3.26, 2.1, 31.69], [-1.26, 3.77, 31.69], [-1.51, 5.09, 29.43], [-4.94, -0.95, 29.43], [-5.54, 1.66, 29.43], [-5.99, -1.8, 27.22], [-3.99, -0.13, 27.22], [-6.48, 0.83, 27.23], [-5.24, 0.35, 25.0], [-3.22, 2.11, 24.98], [-1.29, 3.76, 24.98], [-1.51, 5.08, 22.79], [-4.94, -0.95, 22.75], [-5.53, 1.66, 22.73], [-5.99, -1.81, 20.58], [-4.05, -0.08, 20.49], [-6.47, 0.77, 20.48]], "largest_force_eV_per_A": 0.068}, "run_times": ["structure search with the learned potential PET-MAD and D3 (89 atoms): 86 s on 16 vCPUs (AMD EPYC).", "r²SCAN+rVV10 relaxation of a slab in our DFT code, 3 runs (35 to 89 atoms): 14 to 782 s each on 16 vCPUs (AMD EPYC, Intel Xeon).", "r²SCAN+rVV10 single point of a slab in our DFT code, 3 runs (35 to 89 atoms): 54 to 254 s each on 16 vCPUs (AMD EPYC)."]}